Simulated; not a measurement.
{"material": "amorphous Sc₀.₆Sn₀.₄O₁.₇ on 4H-SiC", "family": "amorphous insulators on GaN and silicon carbide", "design": {"channel": "4H-SiC", "host": "Sc", "guest": "Sn", "share": 0.4, "nitrogen": 0}, "what": "one periodic stack of amorphous Sc₀.₆Sn₀.₄O₁.₇ and 4H-SiC(0001), with two interfaces", "formula": "Sc22Sn15C120H24O75Si120", "method": "Quenched from the melt with the learned potential PET-MAD, and partly relaxed in r²SCAN with the channel's inner planes held. The barriers use this stack's line-up, HSE06 edges for the channel, and dielectric-dependent PBE0 edges for the vibrating glass. The channel is two mirrored halves, whose backs are capped with hydrogen and face each other across a gap.", "check_against_measurements": {"summary": "Barriers for holes were compared with 18 photoemission values from three groups, mostly of simple oxides on GaN. A change of insulator within one group's values was 0.63 eV off, against 1.03 eV for predicting no change, but among the metal oxides alone it was hardly better than predicting no change. Barriers for electrons failed the same check (1.6 eV off, no better than no change), and oxynitrides, the interface's own dipole and the other properties are unchecked.", "properties": {"barrier for holes": {"bar": "missed, with an error in a change of 0.63 eV, where 0.5 was allowed and predicting no change gives 1.03", "least_change_taken_as_resolved": "0.65 eV"}}, "failed": {"barrier for electrons": "an error in a change of 1.63 eV, against a bar of 0.50 and 1.60 for predicting no change"}}, "known_limit": "Against 12 measured cases on GaN and SiC, ten of this method's conduction edges were within about 0.8 eV, as often high as low. MgO's was about 3 eV too low, and that of an oxide of Al and Ti 1.5 eV too high. So a change in the barrier for electrons between insulators was no better than predicting none.", "caveats": ["By our own rule, a cell is partly crystallised if its cations' strongest Bragg peak is over half a perfect crystal's. Glassy ones have 0.15 to 0.4 of it, and some lie between.", "The hybrid's gaps of these glasses can miss those of real films by about 2 eV either way. Silica's is 9.9 eV against a measured 8.9 (Afanas'ev and Stesmans, 2000), and MgO's barriers on GaN are 2.3 eV for holes and 0.1 for electrons, against a measured 1.2 and 2.8 (Supardan and colleagues, 2019)."], "quench_ps": 13.8, "partly_crystallised": false, "strongest_bragg_peak_of_the_cations": 0.325, "barriers_ev": {"electrons": -0.444, "holes": 1.952}, "r2scan_gap_at_one_k_point_ev": 2.218, "largest_force_left_ev_angstrom": 0.039, "structure_from_learned_potential": {"lattice_angstrom": [[9.228, 5.328, 0.0], [-9.228, 5.328, 0.0], [0.0, 0.0, 43.67]], "sites_fractional": [["Si", 0.9958, 0.5018, 0.6291], ["Si", 0.1632, 0.8326, 0.6269], ["Si", 0.998, 0.0002, 0.6252], ["Si", 0.1621, 0.3361, 0.6273], ["Si", 0.3362, 0.6723, 0.6291], ["Si", 0.3272, 0.1692, 0.6281], ["Si", 0.4958, 0.4995, 0.63], ["Si", 0.6683, 0.836, 0.6285], ["Si", 0.4985, 0.0007, 0.6278], ["Si", 0.6647, 0.331, 0.6279], ["Si", 0.8258, 0.6613, 0.628], ["Si", 0.8329, 0.1632, 0.6273], ["C", 0.1666, 0.6671, 0.6141], ["C", 0.331, 0.0016, 0.6141], ["C", 0.164, 0.1692, 0.6121], ["C", 0.3332, 0.5034, 0.6143], ["C", 0.5014, 0.8362, 0.6136], ["C", 0.4977, 0.3343, 0.6145], ["C", 0.6619, 0.6655, 0.6143], ["C", 0.8313, 0.9984, 0.612], ["C", 0.6653, 0.1653, 0.6134], ["C", 0.8296, 0.4984, 0.6131], ["C", 0.9954, 0.8293, 0.613], ["C", 0.9955, 0.3349, 0.6136], ["Si", 0.1668, 0.6664, 0.5704], ["Si", 0.333, 0.0003, 0.5702], ["Si", 0.1666, 0.1675, 0.5696], ["Si", 0.3339, 0.5011, 0.5706], ["Si", 0.5005, 0.8339, 0.5703], ["Si", 0.4995, 0.3339, 0.5705], ["Si", 0.6654, 0.6661, 0.5705], ["Si", 0.8326, 0.9996, 0.5695], ["Si", 0.6666, 0.1665, 0.5701], ["Si", 0.8328, 0.4996, 0.5701], ["Si", 0.9989, 0.832, 0.5698], ["Si", 0.9991, 0.3338, 0.5703], ["C", 0.1667, 0.5, 0.5556], ["C", 0.3333, 0.8333, 0.5556], ["C", 0.1667, 1.0, 0.5556], ["C", 0.3333, 0.3333, 0.5556], ["C", 0.5, 0.6667, 0.5556], ["C", 0.5, 0.1667, 0.5556], ["C", 0.6667, 0.5, 0.5556], ["C", 0.8333, 0.8333, 0.5556], ["C", 0.6667, 1.0, 0.5556], ["C", 0.8333, 0.3333, 0.5556], ["C", 0.0, 0.6667, 0.5556], ["C", 0.0, 0.1667, 0.5556], ["Si", 0.1667, 0.5, 0.5122], ["Si", 0.3333, 0.8333, 0.5122], ["Si", 0.1667, 1.0, 0.5122], ["Si", 0.3333, 0.3333, 0.5122], ["Si", 0.5, 0.6667, 0.5122], ["Si", 0.5, 0.1667, 0.5122], ["Si", 0.6667, 0.5, 0.5122], ["Si", 0.8333, 0.8333, 0.5122], ["Si", 0.6667, 1.0, 0.5122], ["Si", 0.8333, 0.3333, 0.5122], ["Si", 0.0, 0.6667, 0.5122], ["Si", 0.0, 0.1667, 0.5122], ["C", 0.1667, 0.6667, 0.4978], ["C", 0.3333, 0.0, 0.4978], ["C", 0.1667, 0.1667, 0.4978], ["C", 0.3333, 0.5, 0.4978], ["C", 0.5, 0.8333, 0.4978], ["C", 0.5, 0.3333, 0.4978], ["C", 0.6667, 0.6667, 0.4978], ["C", 0.8333, 0.0, 0.4978], ["C", 0.6667, 0.1667, 0.4978], ["C", 0.8333, 0.5, 0.4978], ["C", 0.0, 0.8333, 0.4978], ["C", 0.0, 0.3333, 0.4978], ["Si", 0.1667, 0.6667, 0.4545], ["Si", 0.3333, 0.0, 0.4545], ["Si", 0.1667, 0.1667, 0.4545], ["Si", 0.3333, 0.5, 0.4545], ["Si", 0.5, 0.8333, 0.4545], ["Si", 0.5, 0.3333, 0.4545], ["Si", 0.6667, 0.6667, 0.4545], ["Si", 0.8333, 0.0, 0.4545], ["Si", 0.6667, 0.1667, 0.4545], ["Si", 0.8333, 0.5, 0.4545], ["Si", 0.0, 0.8333, 0.4545], ["Si", 0.0, 0.3333, 0.4545], ["C", 1.0, 0.5, 0.4403], ["C", 0.1667, 0.8333, 0.4403], ["C", 0.0, 0.0, 0.4403], ["C", 0.1667, 0.3333, 0.4403], ["C", 0.3333, 0.6667, 0.4403], ["C", 0.3333, 0.1667, 0.4403], ["C", 0.5, 0.5, 0.4403], ["C", 0.6667, 0.8333, 0.4403], ["C", 0.5, 1.0, 0.4403], ["C", 0.6667, 0.3333, 0.4403], ["C", 0.8333, 0.6667, 0.4403], ["C", 0.8333, 0.1667, 0.4403], ["Si", 1.0, 0.5, 0.3969], ["Si", 0.1667, 0.8333, 0.3969], ["Si", 0.0, 0.0, 0.3969], ["Si", 0.1667, 0.3333, 0.3969], ["Si", 0.3333, 0.6667, 0.3969], ["Si", 0.3333, 0.1667, 0.3969], ["Si", 0.5, 0.5, 0.3969], ["Si", 0.6667, 0.8333, 0.3969], ["Si", 0.5, 1.0, 0.3969], ["Si", 0.6667, 0.3333, 0.3969], ["Si", 0.8333, 0.6667, 0.3969], ["Si", 0.8333, 0.1667, 0.3969], ["C", 0.1667, 0.6667, 0.3825], ["C", 0.3333, 0.0, 0.3825], ["C", 0.1667, 0.1667, 0.3825], ["C", 0.3333, 0.5, 0.3825], ["C", 0.5, 0.8333, 0.3825], ["C", 0.5, 0.3333, 0.3825], ["C", 0.6667, 0.6667, 0.3825], ["C", 0.8333, 0.0, 0.3825], ["C", 0.6667, 0.1667, 0.3825], ["C", 0.8333, 0.5, 0.3825], ["C", 0.0, 0.8333, 0.3825], ["C", 0.0, 0.3333, 0.3825], ["H", 0.1667, 0.6667, 0.358], ["H", 0.3333, 0.0, 0.358], ["H", 0.1667, 0.1667, 0.358], ["H", 0.3333, 0.5, 0.358], ["H", 0.5, 0.8333, 0.358], ["H", 0.5, 0.3333, 0.358], ["H", 0.6667, 0.6667, 0.358], ["H", 0.8333, 0.0, 0.358], ["H", 0.6667, 0.1667, 0.358], ["H", 0.8333, 0.5, 0.358], ["H", 0.0, 0.8333, 0.358], ["H", 0.0, 0.3333, 0.358], ["Si", 0.0005, 0.5045, 0.0018], ["Si", 0.1698, 0.8384, 0.9999], ["Si", 0.0004, 0.002, 0.0003], ["Si", 0.1725, 0.3363, 0.0009], ["Si", 0.3315, 0.6648, 0.9986], ["Si", 0.3382, 0.1693, 0.9993], ["Si", 0.5033, 0.5033, 0.9992], ["Si", 0.6689, 0.835, 0.9988], ["Si", 0.5001, 0.0006, 0.9992], ["Si", 0.6711, 0.3372, 0.9988], ["Si", 0.8352, 0.6694, 0.9999], ["Si", 0.8354, 0.1683, 0.0001], ["C", 0.169, 0.6708, 0.0143], ["C", 0.3362, 0.0029, 0.0143], ["C", 0.1693, 0.1671, 0.0139], ["C", 0.3368, 0.5029, 0.0147], ["C", 0.5007, 0.8332, 0.0129], ["C", 0.5029, 0.3356, 0.0136], ["C", 0.6699, 0.6702, 0.014], ["C", 0.834, 0.0007, 0.0143], ["C", 0.6673, 0.1679, 0.0136], ["C", 0.8339, 0.5035, 0.0148], ["C", 0.0014, 0.8354, 0.014], ["C", 0.003, 0.3364, 0.0143], ["Si", 0.1675, 0.6677, 0.0575], ["Si", 0.3342, 0.0007, 0.0575], ["Si", 0.1673, 0.1666, 0.0575], ["Si", 0.3341, 0.5009, 0.0576], ["Si", 0.5001, 0.8331, 0.0569], ["Si", 0.5005, 0.3337, 0.0571], ["Si", 0.6673, 0.6674, 0.0574], ["Si", 0.8331, 0.9997, 0.0576], ["Si", 0.6664, 0.1668, 0.0572], ["Si", 0.8329, 0.5005, 0.0578], ["Si", 0.0001, 0.8334, 0.0576], ["Si", 0.0006, 0.3337, 0.0576], ["C", 0.1667, 0.5, 0.0719], ["C", 0.3333, 0.8333, 0.0719], ["C", 0.1667, 1.0, 0.0719], ["C", 0.3333, 0.3333, 0.0719], ["C", 0.5, 0.6667, 0.0719], ["C", 0.5, 0.1667, 0.0719], ["C", 0.6667, 0.5, 0.0719], ["C", 0.8333, 0.8333, 0.0719], ["C", 0.6667, 1.0, 0.0719], ["C", 0.8333, 0.3333, 0.0719], ["C", 0.0, 0.6667, 0.0719], ["C", 0.0, 0.1667, 0.0719], ["Si", 0.1667, 0.5, 0.1153], ["Si", 0.3333, 0.8333, 0.1153], ["Si", 0.1667, 1.0, 0.1153], ["Si", 0.3333, 0.3333, 0.1153], ["Si", 0.5, 0.6667, 0.1153], ["Si", 0.5, 0.1667, 0.1153], ["Si", 0.6667, 0.5, 0.1153], ["Si", 0.8333, 0.8333, 0.1153], ["Si", 0.6667, 1.0, 0.1153], ["Si", 0.8333, 0.3333, 0.1153], ["Si", 0.0, 0.6667, 0.1153], ["Si", 0.0, 0.1667, 0.1153], ["C", 0.1667, 0.6667, 0.1298], ["C", 0.3333, 0.0, 0.1298], ["C", 0.1667, 0.1667, 0.1298], ["C", 0.3333, 0.5, 0.1298], ["C", 0.5, 0.8333, 0.1298], ["C", 0.5, 0.3333, 0.1298], ["C", 0.6667, 0.6667, 0.1298], ["C", 0.8333, 0.0, 0.1298], ["C", 0.6667, 0.1667, 0.1298], ["C", 0.8333, 0.5, 0.1298], ["C", 0.0, 0.8333, 0.1298], ["C", 0.0, 0.3333, 0.1298], ["Si", 0.1667, 0.6667, 0.173], ["Si", 0.3333, 0.0, 0.173], ["Si", 0.1667, 0.1667, 0.173], ["Si", 0.3333, 0.5, 0.173], ["Si", 0.5, 0.8333, 0.173], ["Si", 0.5, 0.3333, 0.173], ["Si", 0.6667, 0.6667, 0.173], ["Si", 0.8333, 0.0, 0.173], ["Si", 0.6667, 0.1667, 0.173], ["Si", 0.8333, 0.5, 0.173], ["Si", 0.0, 0.8333, 0.173], ["Si", 0.0, 0.3333, 0.173], ["C", 1.0, 0.5, 0.1873], ["C", 0.1667, 0.8333, 0.1873], ["C", 0.0, 0.0, 0.1873], ["C", 0.1667, 0.3333, 0.1873], ["C", 0.3333, 0.6667, 0.1873], ["C", 0.3333, 0.1667, 0.1873], ["C", 0.5, 0.5, 0.1873], ["C", 0.6667, 0.8333, 0.1873], ["C", 0.5, 1.0, 0.1873], ["C", 0.6667, 0.3333, 0.1873], ["C", 0.8333, 0.6667, 0.1873], ["C", 0.8333, 0.1667, 0.1873], ["Si", 1.0, 0.5, 0.2306], ["Si", 0.1667, 0.8333, 0.2306], ["Si", 0.0, 0.0, 0.2306], ["Si", 0.1667, 0.3333, 0.2306], ["Si", 0.3333, 0.6667, 0.2306], ["Si", 0.3333, 0.1667, 0.2306], ["Si", 0.5, 0.5, 0.2306], ["Si", 0.6667, 0.8333, 0.2306], ["Si", 0.5, 1.0, 0.2306], ["Si", 0.6667, 0.3333, 0.2306], ["Si", 0.8333, 0.6667, 0.2306], ["Si", 0.8333, 0.1667, 0.2306], ["C", 0.1667, 0.6667, 0.2451], ["C", 0.3333, 0.0, 0.2451], ["C", 0.1667, 0.1667, 0.2451], ["C", 0.3333, 0.5, 0.2451], ["C", 0.5, 0.8333, 0.2451], ["C", 0.5, 0.3333, 0.2451], ["C", 0.6667, 0.6667, 0.2451], ["C", 0.8333, 0.0, 0.2451], ["C", 0.6667, 0.1667, 0.2451], ["C", 0.8333, 0.5, 0.2451], ["C", 0.0, 0.8333, 0.2451], ["C", 0.0, 0.3333, 0.2451], ["H", 0.1667, 0.6667, 0.2696], ["H", 0.3333, 0.0, 0.2696], ["H", 0.1667, 0.1667, 0.2696], ["H", 0.3333, 0.5, 0.2696], ["H", 0.5, 0.8333, 0.2696], ["H", 0.5, 0.3333, 0.2696], ["H", 0.6667, 0.6667, 0.2696], ["H", 0.8333, 0.0, 0.2696], ["H", 0.6667, 0.1667, 0.2696], ["H", 0.8333, 0.5, 0.2696], ["H", 0.0, 0.8333, 0.2696], ["H", 0.0, 0.3333, 0.2696], ["O", 0.5161, 0.6815, 0.9069], ["Sc", 0.2249, 0.2259, 0.9286], ["Sn", 0.1704, 0.2035, 0.8236], ["O", 0.1597, 0.8353, 0.6653], ["Sn", 0.8356, 0.479, 0.9315], ["O", 0.4867, 0.0092, 0.8381], ["O", 0.5151, 0.5155, 0.9626], ["Sc", 0.3774, 0.8428, 0.8085], ["O", 0.6793, 0.8403, 0.6663], ["O", 0.0623, 0.9792, 0.8149], ["O", 0.0051, 0.4125, 0.7439], ["O", 0.549, 0.0038, 0.7261], ["Sc", 0.1886, 0.5118, 0.8169], ["O", 0.9981, 0.512, 0.9643], ["Sn", 0.8419, 0.0326, 0.9318], ["O", 0.1549, 0.6958, 0.715], ["O", 0.2304, 0.2108, 0.777], ["Sc", 0.1192, 0.4566, 0.9377], ["O", 0.3889, 0.6778, 0.8389], ["O", 0.1623, 0.3451, 0.664], ["O", 0.4016, 0.5211, 0.7932], ["O", 0.9939, 0.9979, 0.9618], ["Sc", 0.0814, 0.9893, 0.7682], ["Sn", 0.3841, 0.5409, 0.8752], ["O", 0.4058, 0.7196, 0.7243], ["O", 0.1842, 0.0226, 0.9129], ["O", 0.3398, 0.8548, 0.9055], ["Sc", 0.6256, 0.43, 0.7005], ["O", 0.6625, 0.3193, 0.6654], ["O", 0.66, 0.2811, 0.7236], ["O", 0.9114, 0.0202, 0.7668], ["Sc", 0.8683, 0.9958, 0.6963], ["O", 0.3593, 0.6952, 0.6666], ["O", 0.212, 0.5425, 0.8969], ["O", 0.4205, 0.2889, 0.7221], ["Sn", 0.209, 0.5787, 0.7417], ["O", 0.9203, 0.7275, 0.8522], ["O", 0.3749, 0.0141, 0.7834], ["O", 0.0054, 0.6746, 0.9116], ["O", 0.7297, 0.6792, 0.7904], ["Sc", 0.0138, 0.3043, 0.8759], ["O", 0.8228, 0.5526, 0.7253], ["O", 0.6905, 0.5037, 0.9071], ["O", 0.5612, 0.8489, 0.7881], ["O", 0.4845, 0.9871, 0.9613], ["O", 0.0238, 0.4755, 0.8481], ["Sc", 0.8377, 0.3133, 0.8229], ["Sc", 0.4735, 0.8146, 0.9307], ["O", 0.0329, 0.1178, 0.8604], ["Sc", 0.1321, 0.6689, 0.8766], ["O", 0.6858, 0.3471, 0.9619], ["Sc", 0.5446, 0.6907, 0.6986], ["Sn", 0.5794, 0.6883, 0.816], ["O", 0.2972, 0.9864, 0.7181], ["O", 0.9982, 0.9976, 0.6621], ["O", 0.6731, 0.8379, 0.9603], ["Sn", 0.0165, 0.8463, 0.9331], ["Sn", 0.9839, 0.6993, 0.8112], ["O", 0.3701, 0.3672, 0.9004], ["Sc", 0.1526, 0.0032, 0.6925], ["Sc", 0.7926, 0.718, 0.7475], ["O", 0.9676, 0.8425, 0.7128], ["Sn", 0.3573, 0.8514, 0.698], ["O", 0.4999, 0.0043, 0.6662], ["Sc", 0.6877, 0.1588, 0.6929], ["Sc", 0.2756, 0.3183, 0.6944], ["O", 0.5464, 0.5386, 0.8516], ["Sc", 0.6182, 0.0901, 0.8743], ["Sn", 0.9765, 0.6646, 0.6928], ["O", 0.1865, 0.3413, 0.9635], ["O", 0.3082, 0.1723, 0.6653], ["O", 0.8102, 0.6422, 0.6656], ["O", 0.8418, 0.1679, 0.9632], ["O", 0.8191, 0.1868, 0.8581], ["O", 0.652, 0.3001, 0.8432], ["O", 0.9895, 0.5142, 0.6661], ["O", 0.6609, 0.9925, 0.9101], ["O", 0.2562, 0.4172, 0.7347], ["Sc", 0.8145, 0.389, 0.7563], ["O", 0.3168, 0.6549, 0.9611], ["O", 0.5142, 0.1769, 0.9], ["Sn", 0.4844, 0.1747, 0.8145], ["O", 0.3397, 0.1677, 0.9613], ["O", 0.1732, 0.8574, 0.9623], ["O", 0.8342, 0.1373, 0.7237], ["O", 0.0586, 0.3029, 0.8003], ["Sn", 0.4216, 0.4026, 0.761], ["Sn", 0.9074, 0.9076, 0.8532], ["O", 0.8622, 0.8687, 0.9084], ["O", 0.5803, 0.5634, 0.73], ["O", 0.8414, 0.6749, 0.9608], ["O", 0.1754, 0.7529, 0.8327], ["O", 0.2287, 0.6574, 0.7827], ["O", 0.8289, 0.1428, 0.6645], ["O", 0.5429, 0.3131, 0.7774], ["O", 0.4907, 0.4956, 0.669], ["O", 0.002, 0.7778, 0.7698], ["O", 0.7112, 0.8452, 0.7264], ["Sc", 0.648, 0.6413, 0.9312], ["O", 0.2166, 0.384, 0.8497], ["Sn", 0.3682, 0.0317, 0.9294], ["Sn", 0.7014, 0.9956, 0.7582], ["Sc", 0.4642, 0.1319, 0.7436], ["O", 0.3601, 0.224, 0.8395], ["O", 0.7122, 0.8592, 0.8427], ["O", 0.0331, 0.2099, 0.9163], ["O", 0.7385, 0.1907, 0.7817], ["Sc", 0.0363, 0.2383, 0.7523], ["Sc", 0.5382, 0.3618, 0.875], ["O", 0.1003, 0.1365, 0.7164], ["O", 0.9322, 0.3868, 0.9107], ["O", 0.8851, 0.4936, 0.7968]]}, "structure_after_r2scan": {"lattice_angstrom": [[9.228, 5.328, 0.0], [-9.228, 5.328, 0.0], [0.0, 0.0, 43.67]], "sites_fractional": [["Si", 0.9966, 0.4981, 0.6286], ["Si", 0.1635, 0.8291, 0.6266], ["Si", 0.999, 0.9969, 0.6251], ["Si", 0.1629, 0.3333, 0.6272], ["Si", 0.3361, 0.6688, 0.6285], ["Si", 0.3275, 0.1652, 0.6277], ["Si", 0.4966, 0.496, 0.6297], ["Si", 0.6685, 0.8329, 0.6282], ["Si", 0.4984, 0.9972, 0.6275], ["Si", 0.6656, 0.3278, 0.6278], ["Si", 0.8269, 0.6586, 0.628], ["Si", 0.8342, 0.1609, 0.6272], ["C", 0.1667, 0.6641, 0.6138], ["C", 0.3312, 0.9985, 0.614], ["C", 0.1645, 0.1665, 0.6122], ["C", 0.3336, 0.5003, 0.6142], ["C", 0.5016, 0.8334, 0.6134], ["C", 0.4983, 0.331, 0.6146], ["C", 0.6627, 0.6629, 0.6145], ["C", 0.8323, 0.9961, 0.6121], ["C", 0.6659, 0.1625, 0.6135], ["C", 0.8301, 0.4957, 0.613], ["C", 0.9961, 0.8268, 0.613], ["C", 0.9966, 0.3321, 0.6135], ["Si", 0.1667, 0.6658, 0.5703], ["Si", 0.333, 0.9998, 0.5702], ["Si", 0.1665, 0.167, 0.5696], ["Si", 0.3339, 0.5004, 0.5705], ["Si", 0.5006, 0.8334, 0.5701], ["Si", 0.4997, 0.3334, 0.5705], ["Si", 0.6655, 0.6656, 0.5705], ["Si", 0.8327, 0.9992, 0.5695], ["Si", 0.6666, 0.1658, 0.5701], ["Si", 0.8327, 0.4991, 0.5701], ["Si", 0.9989, 0.8314, 0.5698], ["Si", 0.9991, 0.3332, 0.5702], ["C", 0.1667, 0.5, 0.5556], ["C", 0.3333, 0.8333, 0.5556], ["C", 0.1667, 1.0, 0.5556], ["C", 0.3333, 0.3333, 0.5556], ["C", 0.5, 0.6667, 0.5556], ["C", 0.5, 0.1667, 0.5556], ["C", 0.6667, 0.5, 0.5556], ["C", 0.8333, 0.8333, 0.5556], ["C", 0.6667, 1.0, 0.5556], ["C", 0.8333, 0.3333, 0.5556], ["C", 0.0, 0.6667, 0.5556], ["C", 0.0, 0.1667, 0.5556], ["Si", 0.1667, 0.5, 0.5122], ["Si", 0.3333, 0.8333, 0.5122], ["Si", 0.1667, 1.0, 0.5122], ["Si", 0.3333, 0.3333, 0.5122], ["Si", 0.5, 0.6667, 0.5122], ["Si", 0.5, 0.1667, 0.5122], ["Si", 0.6667, 0.5, 0.5122], ["Si", 0.8333, 0.8333, 0.5122], ["Si", 0.6667, 1.0, 0.5122], ["Si", 0.8333, 0.3333, 0.5122], ["Si", 0.0, 0.6667, 0.5122], ["Si", 0.0, 0.1667, 0.5122], ["C", 0.1667, 0.6667, 0.4978], ["C", 0.3333, 0.0, 0.4978], ["C", 0.1667, 0.1667, 0.4978], ["C", 0.3333, 0.5, 0.4978], ["C", 0.5, 0.8333, 0.4978], ["C", 0.5, 0.3333, 0.4978], ["C", 0.6667, 0.6667, 0.4978], ["C", 0.8333, 0.0, 0.4978], ["C", 0.6667, 0.1667, 0.4978], ["C", 0.8333, 0.5, 0.4978], ["C", 0.0, 0.8333, 0.4978], ["C", 0.0, 0.3333, 0.4978], ["Si", 0.1667, 0.6667, 0.4545], ["Si", 0.3333, 0.0, 0.4545], ["Si", 0.1667, 0.1667, 0.4545], ["Si", 0.3333, 0.5, 0.4545], ["Si", 0.5, 0.8333, 0.4545], ["Si", 0.5, 0.3333, 0.4545], ["Si", 0.6667, 0.6667, 0.4545], ["Si", 0.8333, 0.0, 0.4545], ["Si", 0.6667, 0.1667, 0.4545], ["Si", 0.8333, 0.5, 0.4545], ["Si", 0.0, 0.8333, 0.4545], ["Si", 0.0, 0.3333, 0.4545], ["C", 1.0, 0.5, 0.4403], ["C", 0.1667, 0.8333, 0.4403], ["C", 0.0, 0.0, 0.4403], ["C", 0.1667, 0.3333, 0.4403], ["C", 0.3333, 0.6667, 0.4403], ["C", 0.3333, 0.1667, 0.4403], ["C", 0.5, 0.5, 0.4403], ["C", 0.6667, 0.8333, 0.4403], ["C", 0.5, 1.0, 0.4403], ["C", 0.6667, 0.3333, 0.4403], ["C", 0.8333, 0.6667, 0.4403], ["C", 0.8333, 0.1667, 0.4403], ["Si", 1.0, 0.5, 0.3969], ["Si", 0.1667, 0.8333, 0.3969], ["Si", 0.0, 0.0, 0.3969], ["Si", 0.1667, 0.3333, 0.3969], ["Si", 0.3333, 0.6667, 0.3969], ["Si", 0.3333, 0.1667, 0.3969], ["Si", 0.5, 0.5, 0.3969], ["Si", 0.6667, 0.8333, 0.3969], ["Si", 0.5, 1.0, 0.3969], ["Si", 0.6667, 0.3333, 0.3969], ["Si", 0.8333, 0.6667, 0.3969], ["Si", 0.8333, 0.1667, 0.3969], ["C", 0.1667, 0.6667, 0.3825], ["C", 0.3333, 0.0, 0.3825], ["C", 0.1667, 0.1667, 0.3825], ["C", 0.3333, 0.5, 0.3825], ["C", 0.5, 0.8333, 0.3825], ["C", 0.5, 0.3333, 0.3825], ["C", 0.6667, 0.6667, 0.3825], ["C", 0.8333, 0.0, 0.3825], ["C", 0.6667, 0.1667, 0.3825], ["C", 0.8333, 0.5, 0.3825], ["C", 0.0, 0.8333, 0.3825], ["C", 0.0, 0.3333, 0.3825], ["H", 0.1667, 0.6667, 0.358], ["H", 0.3333, 0.0, 0.358], ["H", 0.1667, 0.1667, 0.358], ["H", 0.3333, 0.5, 0.358], ["H", 0.5, 0.8333, 0.358], ["H", 0.5, 0.3333, 0.358], ["H", 0.6667, 0.6667, 0.358], ["H", 0.8333, 0.0, 0.358], ["H", 0.6667, 0.1667, 0.358], ["H", 0.8333, 0.5, 0.358], ["H", 0.0, 0.8333, 0.358], ["H", 0.0, 0.3333, 0.358], ["Si", 0.9992, 0.503, 0.0017], ["Si", 0.1697, 0.8383, 0.0001], ["Si", 0.9997, 0.0018, 0.0006], ["Si", 0.1702, 0.3375, 0.0002], ["Si", 0.3307, 0.6656, 0.9988], ["Si", 0.3367, 0.17, 0.9998], ["Si", 0.5022, 0.5028, 0.9993], ["Si", 0.6684, 0.8345, 0.9992], ["Si", 0.5, 0.0017, 0.9999], ["Si", 0.6696, 0.3359, 0.9993], ["Si", 0.8341, 0.6687, 0.0001], ["Si", 0.834, 0.1681, 0.0002], ["C", 0.1678, 0.6702, 0.0142], ["C", 0.3352, 0.0032, 0.0145], ["C", 0.1679, 0.1684, 0.0136], ["C", 0.3354, 0.5028, 0.0143], ["C", 0.5002, 0.8334, 0.0129], ["C", 0.502, 0.3356, 0.0138], ["C", 0.6689, 0.6696, 0.014], ["C", 0.8335, 0.0006, 0.0144], ["C", 0.667, 0.1679, 0.014], ["C", 0.8332, 0.5029, 0.0148], ["C", 0.001, 0.8353, 0.0139], ["C", 0.0016, 0.3358, 0.0143], ["Si", 0.1672, 0.6674, 0.0576], ["Si", 0.3338, 0.0007, 0.0576], ["Si", 0.167, 0.167, 0.0574], ["Si", 0.3338, 0.5007, 0.0574], ["Si", 0.5, 0.8329, 0.057], ["Si", 0.5003, 0.3335, 0.0572], ["Si", 0.667, 0.6672, 0.0574], ["Si", 0.833, 0.9997, 0.0576], ["Si", 0.6664, 0.1668, 0.0574], ["Si", 0.8328, 0.5004, 0.0578], ["Si", 0.9999, 0.8333, 0.0576], ["Si", 0.0003, 0.3337, 0.0576], ["C", 0.1667, 0.5, 0.0719], ["C", 0.3333, 0.8333, 0.0719], ["C", 0.1667, 1.0, 0.0719], ["C", 0.3333, 0.3333, 0.0719], ["C", 0.5, 0.6667, 0.0719], ["C", 0.5, 0.1667, 0.0719], ["C", 0.6667, 0.5, 0.0719], ["C", 0.8333, 0.8333, 0.0719], ["C", 0.6667, 1.0, 0.0719], ["C", 0.8333, 0.3333, 0.0719], ["C", 0.0, 0.6667, 0.0719], ["C", 0.0, 0.1667, 0.0719], ["Si", 0.1667, 0.5, 0.1153], ["Si", 0.3333, 0.8333, 0.1153], ["Si", 0.1667, 1.0, 0.1153], ["Si", 0.3333, 0.3333, 0.1153], ["Si", 0.5, 0.6667, 0.1153], ["Si", 0.5, 0.1667, 0.1153], ["Si", 0.6667, 0.5, 0.1153], ["Si", 0.8333, 0.8333, 0.1153], ["Si", 0.6667, 1.0, 0.1153], ["Si", 0.8333, 0.3333, 0.1153], ["Si", 0.0, 0.6667, 0.1153], ["Si", 0.0, 0.1667, 0.1153], ["C", 0.1667, 0.6667, 0.1298], ["C", 0.3333, 0.0, 0.1298], ["C", 0.1667, 0.1667, 0.1298], ["C", 0.3333, 0.5, 0.1298], ["C", 0.5, 0.8333, 0.1298], ["C", 0.5, 0.3333, 0.1298], ["C", 0.6667, 0.6667, 0.1298], ["C", 0.8333, 0.0, 0.1298], ["C", 0.6667, 0.1667, 0.1298], ["C", 0.8333, 0.5, 0.1298], ["C", 0.0, 0.8333, 0.1298], ["C", 0.0, 0.3333, 0.1298], ["Si", 0.1667, 0.6667, 0.173], ["Si", 0.3333, 0.0, 0.173], ["Si", 0.1667, 0.1667, 0.173], ["Si", 0.3333, 0.5, 0.173], ["Si", 0.5, 0.8333, 0.173], ["Si", 0.5, 0.3333, 0.173], ["Si", 0.6667, 0.6667, 0.173], ["Si", 0.8333, 0.0, 0.173], ["Si", 0.6667, 0.1667, 0.173], ["Si", 0.8333, 0.5, 0.173], ["Si", 0.0, 0.8333, 0.173], ["Si", 0.0, 0.3333, 0.173], ["C", 1.0, 0.5, 0.1873], ["C", 0.1667, 0.8333, 0.1873], ["C", 0.0, 0.0, 0.1873], ["C", 0.1667, 0.3333, 0.1873], ["C", 0.3333, 0.6667, 0.1873], ["C", 0.3333, 0.1667, 0.1873], ["C", 0.5, 0.5, 0.1873], ["C", 0.6667, 0.8333, 0.1873], ["C", 0.5, 1.0, 0.1873], ["C", 0.6667, 0.3333, 0.1873], ["C", 0.8333, 0.6667, 0.1873], ["C", 0.8333, 0.1667, 0.1873], ["Si", 1.0, 0.5, 0.2306], ["Si", 0.1667, 0.8333, 0.2306], ["Si", 0.0, 0.0, 0.2306], ["Si", 0.1667, 0.3333, 0.2306], ["Si", 0.3333, 0.6667, 0.2306], ["Si", 0.3333, 0.1667, 0.2306], ["Si", 0.5, 0.5, 0.2306], ["Si", 0.6667, 0.8333, 0.2306], ["Si", 0.5, 1.0, 0.2306], ["Si", 0.6667, 0.3333, 0.2306], ["Si", 0.8333, 0.6667, 0.2306], ["Si", 0.8333, 0.1667, 0.2306], ["C", 0.1667, 0.6667, 0.2451], ["C", 0.3333, 0.0, 0.2451], ["C", 0.1667, 0.1667, 0.2451], ["C", 0.3333, 0.5, 0.2451], ["C", 0.5, 0.8333, 0.2451], ["C", 0.5, 0.3333, 0.2451], ["C", 0.6667, 0.6667, 0.2451], ["C", 0.8333, 0.0, 0.2451], ["C", 0.6667, 0.1667, 0.2451], ["C", 0.8333, 0.5, 0.2451], ["C", 0.0, 0.8333, 0.2451], ["C", 0.0, 0.3333, 0.2451], ["H", 0.1667, 0.6667, 0.2696], ["H", 0.3333, 0.0, 0.2696], ["H", 0.1667, 0.1667, 0.2696], ["H", 0.3333, 0.5, 0.2696], ["H", 0.5, 0.8333, 0.2696], ["H", 0.5, 0.3333, 0.2696], ["H", 0.6667, 0.6667, 0.2696], ["H", 0.8333, 0.0, 0.2696], ["H", 0.6667, 0.1667, 0.2696], ["H", 0.8333, 0.5, 0.2696], ["H", 0.0, 0.8333, 0.2696], ["H", 0.0, 0.3333, 0.2696], ["O", 0.5076, 0.6756, 0.9069], ["Sc", 0.2157, 0.2234, 0.9289], ["Sn", 0.1555, 0.1979, 0.8241], ["O", 0.1603, 0.8276, 0.665], ["Sn", 0.8293, 0.4759, 0.9327], ["O", 0.4632, 0.9915, 0.8376], ["O", 0.5128, 0.5139, 0.9626], ["Sc", 0.3653, 0.8201, 0.808], ["O", 0.6798, 0.8366, 0.6662], ["O", 0.0575, 0.9658, 0.8179], ["O", 0.0127, 0.3973, 0.7427], ["O", 0.5496, 0.9888, 0.7261], ["Sc", 0.1595, 0.5008, 0.8171], ["O", 0.9954, 0.5074, 0.9641], ["Sn", 0.8407, 0.0276, 0.9332], ["O", 0.1593, 0.6848, 0.7145], ["O", 0.2262, 0.2004, 0.7778], ["Sc", 0.1333, 0.4805, 0.9364], ["O", 0.3845, 0.6674, 0.8364], ["O", 0.1635, 0.3396, 0.664], ["O", 0.4171, 0.5108, 0.7923], ["O", 0.9923, 0.9962, 0.9619], ["Sc", 0.0955, 0.9749, 0.7727], ["Sn", 0.3726, 0.5396, 0.8742], ["O", 0.4101, 0.7066, 0.7231], ["O", 0.1833, 0.0198, 0.9135], ["O", 0.3812, 0.8907, 0.9046], ["Sc", 0.6293, 0.4194, 0.7006], ["O", 0.6635, 0.312, 0.6654], ["O", 0.6586, 0.2682, 0.7237], ["O", 0.9178, 0.0024, 0.7663], ["Sc", 0.8708, 0.9914, 0.6952], ["O", 0.3587, 0.6895, 0.666], ["O", 0.2084, 0.559, 0.8945], ["O", 0.4219, 0.2758, 0.722], ["Sn", 0.214, 0.5648, 0.74], ["O", 0.9203, 0.7102, 0.854], ["O", 0.3433, 0.9936, 0.7833], ["O", 0.9988, 0.6718, 0.9134], ["O", 0.7483, 0.6674, 0.7934], ["Sc", 0.983, 0.2787, 0.8756], ["O", 0.8297, 0.5405, 0.7249], ["O", 0.6861, 0.499, 0.9072], ["O", 0.5629, 0.8367, 0.7882], ["O", 0.4862, 0.9908, 0.9623], ["O", 0.9823, 0.436, 0.8472], ["Sc", 0.7987, 0.2815, 0.8227], ["Sc", 0.4811, 0.82, 0.9314], ["O", 0.013, 0.106, 0.8598], ["Sc", 0.0624, 0.6168, 0.8737], ["O", 0.6813, 0.342, 0.9623], ["Sc", 0.5517, 0.6816, 0.6981], ["Sn", 0.5799, 0.6756, 0.8157], ["O", 0.3026, 0.9761, 0.7171], ["O", 0.0003, 0.9903, 0.662], ["O", 0.6737, 0.836, 0.9604], ["Sn", 0.0164, 0.8449, 0.9341], ["Sn", 0.9442, 0.67, 0.8099], ["O", 0.3571, 0.3659, 0.9004], ["Sc", 0.1547, 0.9941, 0.6923], ["Sc", 0.8042, 0.7131, 0.7464], ["O", 0.9711, 0.8294, 0.7127], ["Sn", 0.3606, 0.84, 0.6973], ["O", 0.4999, 0.9975, 0.666], ["Sc", 0.6851, 0.1475, 0.6921], ["Sc", 0.2785, 0.3098, 0.6931], ["O", 0.5361, 0.5305, 0.8524], ["Sc", 0.5821, 0.0616, 0.8769], ["Sn", 0.981, 0.6558, 0.6921], ["O", 0.1794, 0.3458, 0.9625], ["O", 0.3089, 0.1648, 0.6652], ["O", 0.8133, 0.6385, 0.6658], ["O", 0.8361, 0.1639, 0.9633], ["O", 0.7851, 0.1626, 0.8593], ["O", 0.625, 0.2853, 0.8421], ["O", 0.9904, 0.5057, 0.6658], ["O", 0.6653, 0.9888, 0.9108], ["O", 0.2628, 0.4051, 0.7345], ["Sc", 0.8219, 0.3703, 0.7542], ["O", 0.3159, 0.6581, 0.961], ["O", 0.5117, 0.1831, 0.9012], ["Sn", 0.4509, 0.1527, 0.8153], ["O", 0.3359, 0.1697, 0.9617], ["O", 0.1747, 0.8566, 0.9623], ["O", 0.8341, 0.1262, 0.7241], ["O", 0.0519, 0.2895, 0.7995], ["Sn", 0.4232, 0.3879, 0.7604], ["Sn", 0.905, 0.8927, 0.8559], ["O", 0.863, 0.8641, 0.9082], ["O", 0.5892, 0.5541, 0.7306], ["O", 0.8391, 0.6728, 0.961], ["O", 0.143, 0.6999, 0.8298], ["O", 0.2349, 0.6398, 0.781], ["O", 0.8311, 0.1394, 0.6645], ["O", 0.5294, 0.2875, 0.7783], ["O", 0.4926, 0.4895, 0.6689], ["O", 0.0047, 0.7632, 0.7697], ["O", 0.7174, 0.8348, 0.7261], ["Sc", 0.6424, 0.6366, 0.9307], ["O", 0.1986, 0.3794, 0.8501], ["Sn", 0.3705, 0.0385, 0.9312], ["Sn", 0.7043, 0.9807, 0.7579], ["Sc", 0.4642, 0.1164, 0.744], ["O", 0.3387, 0.2125, 0.8412], ["O", 0.7127, 0.8407, 0.8428], ["O", 0.0226, 0.2004, 0.9157], ["O", 0.7301, 0.1694, 0.7803], ["Sc", 0.0412, 0.2203, 0.7516], ["Sc", 0.5269, 0.3558, 0.8754], ["O", 0.1014, 0.1288, 0.7148], ["O", 0.9373, 0.4054, 0.9079], ["O", 0.8719, 0.468, 0.7955]]}, "definitions": "The barrier for holes is the channel's valence edge less the insulator's, and that for electrons is the insulator's conduction edge less the channel's. By our own rule, the glass's valence edge passes over one filled level for every 20 anions, which in oxides usually puts it 0.2 to 0.7 eV under the highest, and with nitrogen can put it further. Its conduction edge passes over up to as many empty levels that are spread over fewer than ten atoms.", "run_times": ["r²SCAN and HSE06 on the channel's crystal (8 atoms): 8 s on 16 vCPUs (Intel Xeon).", "melt, quench and vibrations of the glass with PET-MAD, 6 runs (108 atoms): 2,103 to 2,204 s each on 4 vCPUs (AMD EPYC).", "r²SCAN relaxation of the glass in the DFT code, 6 runs (108 atoms): 97 to 537 s each on 16 vCPUs (AMD EPYC).", "levels of the glass in the DFT code, once with HSE06 and twice with dielectric-dependent PBE0, 6 runs (108 atoms): 332 to 601 s each on 16 vCPUs (AMD EPYC, Intel Xeon).", "melt and quench of the insulator on the channel with PET-MAD, 10 runs (280 atoms): 701 to 1,412 s each on 16 vCPUs (AMD EPYC, Intel Xeon).", "r²SCAN relaxation of the stack in the DFT code, 10 runs (376 atoms): 295 to 664 s each on 16 vCPUs (AMD EPYC, Intel Xeon)."]}